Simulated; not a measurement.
{"formula": "Eu9MgB20O41S2", "space_group": "P6_3/m", "property": "relaxed structure and ground state", "method": {"name": "r²SCAN+rVV10", "program": "dft", "in_general": "The crystal is relaxed with density functional theory in a plane-wave PAW code, using r²SCAN+rVV10, with spin. That is r²SCAN, a meta-GGA functional, with the nonlocal rVV10 term for dispersion forces. DFT starts from a learned potential's guess (PET-MAD or PET-OMat) where that lies near the starting structure, and from the starting structure too where the guess goes far. A few collinear magnetic orders are tried wherever a moment survives, and the relaxation keeps the starting symmetry unless such an order lowers it. All this is at 0 K, for perfectly ordered crystals, without zero-point energy, spin–orbit coupling or a Hubbard U.", "caveats": ["r²SCAN can make the volume of a compound of divalent Eu 5% too small. It also binds trivalent Eu too weakly, by about 0.6 eV for each Eu atom beyond its usual error, in our test against measurement.", "The ground state's runs didn't search the filling of the open d or f shell, so a state of lower energy, perhaps with a gap, may have been missed."]}, "notes": ["r²SCAN can make the volume of a compound of divalent Eu 5% too small. It also binds trivalent Eu too weakly, by about 0.6 eV for each Eu atom beyond its usual error, in our test against measurement."], "caution": "Some of these results are doubtful; see the notes after them.", "structure": {"cell": {"a": 8.241, "c": 24.933}, "sites": [["Eu", "6h", 0.0843, 0.3156, 0.25], ["Eu", "12i", 0.1074, 0.7686, 0.6018], ["Mg", "2b", 0, 0, 0], ["B", "4f", "1/3", "2/3", 0.5289], ["B", "12i", 0.1363, 0.5012, 0.7], ["B", "12i", 0.1329, 0.7265, 0.0392], ["B", "12i", 0.1449, 0.6281, 0.1345], ["O", "4f", "1/3", "2/3", 0.5864], ["O", "6h", 0.4179, 0.3918, 0.25], ["O", "12i", 0.0276, 0.3982, 0.6547], ["O", "12i", 0.0779, 0.8521, 0.053], ["O", "12i", 0.1167, 0.5934, 0.0755], ["O", "12i", 0.1788, 0.6967, 0.6969], ["O", "12i", 0.1856, 0.4811, 0.1525], ["O", "12i", 0.2008, 0.729, 0.5115], ["S", "4e", 0, 0, 0.1806]], "relaxed_in": "r²SCAN+rVV10", "starting_structure": "a measured one from the Crystallography Open Database", "before_relaxation": {"space_group": "P6_3/m", "cell": {"a": 8.271, "c": 24.919}, "sites": [["Eu", "6h", 0.0898, 0.3155, 0.25], ["Eu", "12i", 0.1081, 0.7729, 0.6038], ["Mg", "2b", 0, 0, 0], ["B", "4f", "1/3", "2/3", 0.5313], ["B", "12i", 0.1357, 0.5019, 0.6999], ["B", "12i", 0.1386, 0.7328, 0.0377], ["B", "12i", 0.1447, 0.628, 0.1318], ["O", "4f", "1/3", "2/3", 0.5886], ["O", "6h", 0.4254, 0.3911, 0.25], ["O", "12i", 0.0259, 0.3968, 0.6538], ["O", "12i", 0.0858, 0.8592, 0.0527], ["O", "12i", 0.1127, 0.5926, 0.0728], ["O", "12i", 0.1796, 0.6971, 0.6939], ["O", "12i", 0.1845, 0.4806, 0.1484], ["O", "12i", 0.2042, 0.734, 0.5132], ["S", "4e", 0, 0, 0.1711]]}}, "values": {"volume_Å3_per_atom": 10.05, "density_g_per_cm3": 5.27, "formation_energy_eV_per_atom": -2.922, "cohesive_energy_eV_per_atom": 6.65, "band_gap_eV": 0.0, "magnetic_order": "ferromagnetic", "net_spin_moment_μB_per_formula_unit": 57.0, "largest_atomic_spin_moment_μB": 6.35}, "measured": ["The calculation began from the structure of COD 4127432 (Chi et al., Journal of the American Chemical Society, 2019, doi:10.1021/jacs.9b04627)."], "notes_on_the_results": {"notes": ["Relaxed Eu₉MgB₂₀O₄₁S₂: space group P6_3/m, 146 atoms in the primitive cell, 10.05 Å³ per atom, 5.27 g/cm³", "Neighbours: Eu1 has 6 O (3 at 2.50, 2 at 2.71 and 1 at 2.77 Å) and 2 S at 2.90 Å [3 more O at 3.37 to 3.42 Å]. Eu2 has 8 O at 2.37 to 2.69 Å and 1 S at 3.16 Å [2 more O at 3.08 to 3.25 Å]. Mg has 6 O at 2.10 Å [MgO₆ octahedron, angles 85 to 95°]. B1, B2 and B4 have 4 O at 1.42 to 1.49 Å. B3 has 3 O (1 at 1.37 and 2 at 1.38 Å). O1 has 1 B at 1.43 Å and 3 Eu at 2.43 Å. O2, O6 and O7 have 2 B at 1.46 to 1.49 Å (113 to 126° apart) and 2 Eu at 2.50 to 2.77 Å. O3 and O8 have 2 B at 1.38 to 1.49 Å (129 to 131° apart) and 1 Eu at 2.37 to 2.45 Å. O4 has 1 B at 1.37 Å, 1 Mg at 2.10 Å and 2 Eu at 2.45 and 2.54 Å. O5 has 2 B at 1.38 and 1.49 Å (123° apart) and 1 Eu at 2.69 Å. S has 6 Eu (3 at 2.90 and 3 at 3.16 Å). The shortest Eu–B distance is 2.98 Å, Eu–Mg 3.54 Å and Eu–Eu 3.94 Å.", "DFT ends in this structure both from the starting structure and from a learned potential's guess.", "Formation energy: −2.922 eV per atom, from distorted bcc Eu (space group Cmme, antiferromagnetic in r²SCAN+rVV10), hcp Mg (space group P6_3/mmc), α-rhombohedral B (space group R-3m), O₂ molecules and orthorhombic S₈ (space group Fddd).", "A moment of about 6 μB marks Eu as trivalent, or nearly so. The real trivalent ion has no moment in its ground state, since its orbital moment, which is left out here, cancels its spin. r²SCAN+rVV10 also puts its one empty majority-spin 4f level at or just above the Fermi level, which closes any real gap or makes it far too narrow.", "Magnetism: undecided, since a doubled cell would be over our limit of 160 atoms, and so no order that alternates from cell to cell was tried. The results here are for the lowest order that was found without doubling the cell, which is ferromagnetic, with a net moment of 57.00 μB per formula unit (μ₀M = 0.906 T). There too, the lowest states are too close to rank with confidence. The pairs that S bridges at over 140° are Eu–S–Eu at 5.96 Å (159°). The moments within atomic spheres, whose radii are about 0.4 of each atom's shortest bond and so grow with it, are Eu1 6.35, Eu2 6.18, O1 −0.04, S −0.11 μB.", "This is the lowest state found from 77 collinear starts. On the structure relaxed from parallel spins, rougher runs with fewer k-points give the states these energies in meV per Eu, by the share of pairs that are opposed: parallel, 0; none of Eu1–Eu2 at 3.94 Å, all of Eu2–Eu2 at 5.64 Å, none of Eu1–Eu2 at 5.96 Å and none of Eu2–Eu2 at 7.39 Å, +0.1; 1/4 of Eu1–Eu2 at 3.94 Å, half of Eu2–Eu2 at 5.64 Å, 1/4 of Eu1–Eu2 at 5.96 Å and half of Eu2–Eu2 at 7.39 Å, +0.6; all of Eu1–Eu2 at 3.94 Å, none of Eu2–Eu2 at 5.64 Å, all of Eu1–Eu2 at 5.96 Å and none of Eu2–Eu2 at 7.39 Å, +2.0. With the full k-points, and relaxed only where that promised a gain, the best other state lies 0.1 meV per Eu higher. The list leaves out further states, from +1.0 up.", "Band gap (r²SCAN+rVV10): none, or under 0.05 eV. Its Fermi level lies less than 0.1 eV above a gap of about 0.4 eV, with 6 electrons between them for every 146 atoms, and less than 0.1 eV below a gap of about 2.8 eV, with 12 holes between them for every 146 atoms. The density of states at the Fermi level, averaged over about 0.1 eV, is 0.57 per eV per atom. Its spin polarisation is 100%, in favour of the majority spin. It is a half-metal: the minority spin has a gap of 4.37 eV, with the Fermi level 0.91 eV above the gap's lower edge. But r²SCAN puts europium's filled 4f states too high, which often closes a gap, and makes what is said of the two spins unreliable. The electrons here nearly fill whole bands, so the real crystal may well be a semiconductor."], "on_the_method": {"caveats": ["A moment of about 6 μB marks Eu as trivalent, or nearly so. The real trivalent ion has no moment in its ground state, since its orbital moment, which is left out here, cancels its spin. r²SCAN+rVV10 also puts its one empty majority-spin 4f level at or just above the Fermi level, which closes any real gap or makes it far too narrow.", "The density of states at the Fermi level, averaged over about 0.1 eV, is 0.57 per eV per atom. Its spin polarisation is 100%, in favour of the majority spin. It is a half-metal: the minority spin has a gap of 4.37 eV, with the Fermi level 0.91 eV above the gap's lower edge. But r²SCAN puts europium's filled 4f states too high, which often closes a gap, and makes what is said of the two spins unreliable."]}}, "run_times": {"this_calculation": ["The learned potential PET-OMat, first guess at the structure, which DFT may not use (146 atoms): 31 s on 4 vCPUs (AMD EPYC).", "r²SCAN+rVV10 single point, 83 runs (146 atoms, spin-polarised): from 98 s (9 k-points) to 21 min (32 k-points, light settings) on 16 vCPUs, summing to 7.9 h.", "r²SCAN+rVV10 relaxation, 2 runs (146 atoms, spin-polarised): 3.7 min (32 k-points, 6 steps) and 12 min (50 k-points, 7 steps) on 16 vCPUs.", "r²SCAN+rVV10 single point with band energies, 2 runs (146 atoms, 72 k-points, spin-polarised): 7.0 min (bands at 48 k-points) and 12 min (bands at 25 k-points) on 16 vCPUs.", "Together these used 136 vCPU-hours."]}}